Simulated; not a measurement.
{"formula": "SrCa2MgBr8", "space_group": "P2/m", "property": "relaxed structure and formation energy", "method": {"name": "r²SCAN+rVV10", "program": "dft"}, "notes": ["A learned potential took the relaxation's first steps, and DFT finished it. No distortion of lower symmetry was looked for, except any that an order of spins or orbitals brings, so the crystal may be unstable against one.", "The hull is built from a list of measured and predicted phases of these elements, in the same method. Most of those were relaxed by a learned potential and then loosely by DFT, which in a few left the potential's cell as it was.", "A label such as Br1 counts that element's sites, in the structure's order.", "Our list of phases has no other structure of this formula, so none was compared.", "The gap of a halide in r²SCAN+rVV10 is typically 25 to 35% too narrow, by our tests."], "structure": {"cell": {"a": 6.467, "b": 8.592, "c": 6.826, "beta": 90.46}, "sites": [["Sr", "1a", 0, 0, 0], ["Ca", "2l", 0.5, 0.2611, 0.5], ["Mg", "1b", 0, 0.5, 0], ["Br", "2m", 0.2638, 0, 0.6415], ["Br", "2n", 0.2448, 0.5, 0.6708], ["Br", "4o", 0.2391, 0.2773, 0.1539]], "relaxed_in": "r²SCAN+rVV10", "before_relaxation": {"source": "a calculated one from the Alexandria database", "space_group": "P2/m", "cell": {"a": 6.687, "b": 8.744, "c": 6.913, "beta": 90.55}, "sites": [["Sr", "1a", 0, 0, 0], ["Ca", "2l", 0.5, 0.2616, 0.5], ["Mg", "1b", 0, 0.5, 0], ["Br", "2m", 0.2843, 0, 0.659], ["Br", "2n", 0.2656, 0.5, 0.685], ["Br", "4o", 0.2189, 0.2775, 0.169]]}}, "values": {"formation_energy_eV_per_atom": -2.143, "energy_above_hull_meV_per_atom": 40, "cohesive_energy_eV_per_atom": 3.81, "band_gap_eV": 4.73, "gap_is_direct": true, "least_direct_gap_eV": 4.73, "density_g_per_cm3": 3.64, "volume_Å3_per_atom": 31.61, "magnetic_order": "none", "dimensions_of_bonding": 3, "is_polar": false, "nearest_neighbours_Å": {"Mg–Br": 2.67, "Ca–Br": 2.89, "Sr–Br": 2.99}, "neighbours": {"Sr": "6 Br (2 at 2.99 and 4 at 3.02 Å) [SrBr₆ octahedron, angles 76 to 104°]", "Ca": "6 Br (4 at 2.89 and 2 at 2.90 Å) [CaBr₆ octahedron, angles 78 to 96°]", "Mg": "6 Br (4 at 2.67 and 2 at 2.76 Å) [MgBr₆ octahedron]", "Br1": "2 Ca at 2.89 Å and 1 Sr at 2.99 Å", "Br2": "1 Mg at 2.76 Å and 2 Ca at 2.89 Å", "Br3": "1 Mg at 2.67 Å, 1 Ca at 2.90 Å and 1 Sr at 3.02 Å"}, "lowest_mixture_of_other_formulas": [{"formula": "CaBr2", "space_group": "R-3m", "share_of_atoms": 0.5, "formation_energy_eV_per_atom": -2.298, "structure_is_from": "Alexandria"}, {"formula": "MgBr2", "space_group": "P-3m1", "share_of_atoms": 0.25, "formation_energy_eV_per_atom": -1.71, "structure_is_from": "the Materials Project"}, {"formula": "SrBr2", "space_group": "P4/n", "share_of_atoms": 0.25, "formation_energy_eV_per_atom": -2.424, "structure_is_from": "the Materials Project"}], "energy_above_that_mixture_meV_per_atom": 40}, "notes_on_the_results": {"notes": ["Through its 6 Br, Sr shares edges with 2 Mg, and corners with 8 Ca. Through its 6 Br, Ca shares edges with 2 Ca, and corners with 4 Sr and 4 Mg. Through its 6 Br, Mg shares edges with 2 Sr, and corners with 8 Ca.", "The formation energy is relative to fcc Sr (ferromagnetic in r²SCAN+rVV10, unlike the real metal; the moments lower that metal by about 8 meV per Sr atom), fcc Ca, hcp Mg and solid Br₂.", "The CaBr₂ in the mixture lies 7 meV per atom below a measured form, which is in space group Pnnm (COD 4031227).", "No moments survive from a start with parallel spins.", "The band gap is direct, at Γ."], "on_the_method": {"known_error": "On compounds with a large volume per atom in our tests, it missed measured formation enthalpies by 0.06 eV per atom and volumes by 1.7% on average. Its competing phases and elements may have used any of our builds. Put on one zero, their energies agreed within 0.13 meV per atom in nine of ten, but about one magnetic run in fifty ended in another state."}}, "run_times": {"relaxation_and_ground_state": ["The learned potential PET-MAD, first guess at the structure, which DFT may not use (12 atoms): 12 s on 4 vCPUs (AMD EPYC).", "r²SCAN+rVV10 single point (12 atoms, 24 k-points, spin-polarised): 21 s on 4 vCPUs (Intel Xeon).", "r²SCAN+rVV10 single point (12 atoms, 96 k-points): 8 s on 16 vCPUs (Intel Xeon).", "r²SCAN+rVV10 relaxation (12 atoms, 24 k-points, 5 steps): 10 s on 16 vCPUs (Intel Xeon).", "r²SCAN+rVV10 single point with band energies (12 atoms, 36 k-points, bands at 68 k-points): 10 s on 16 vCPUs (Intel Xeon).", "r²SCAN+rVV10 single point with band energies (12 atoms, 36 k-points, bands at 5 k-points): 13 s on 4 vCPUs (Intel Xeon).", "Together these used 11 vCPU-minutes."]}}